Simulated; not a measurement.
{"series": "Interstitial H at the dislocations of Si", "what_changes": "the dislocation", "about": "These values are gathered from the members' own records, and the series may have further members that aren't given here. A pair of members is compared in the methods that have both. The methods disagree on it if two put it in opposite orders, each by more than any stated margin, and it's otherwise too close to tell if one is within that margin. Signs are counted likewise. A percentage is null where the mean size is within the margin. Agreement between methods doesn't show that they're right.", "quantities": [{"quantity": "the binding energy at the best place found, with the Fermi level at mid-gap unless a note says otherwise, in eV (positive for attraction)", "methods_and_checks": ["Plane-wave PAW DFT, on periodic arrays of dislocations 1 to 4 nm apart. r²SCAN relaxed the structures, and the other methods are single points. This kind of calculation missed its small check against measurements. In Si, r²SCAN binds neutral O 44% and neutral B 90% more strongly than measured, and neutral Au 53% more weakly, though measurements average over sites. A weaker check of sites, mostly against images of nitride alloys, passed with 9 of 10: in eight cases in GaN, AlN and diamond (four from one experiment) r²SCAN puts the solute on the observed side of the core, as its size alone would, and in GaN it picks the dislocation that gathers more Al, but not the one that gathers more Mg. Binding energies in other hosts, and the charge levels, are unchecked."], "members": [{"member": "30° Shockley partial", "note": "Its charge is +1 at the core and +1 in the perfect crystal.", "r²SCAN": 0.64, "HSE06": 0.58, "dielectric-dependent r²SCAN hybrid": 0.63}, {"member": "90° Shockley partial (double period)", "note": "Its charge is +1 at the core and +1 in the perfect crystal.", "r²SCAN": 0.44, "HSE06": 0.4, "dielectric-dependent r²SCAN hybrid": 0.43}, {"member": "90° Shockley partial (single period)", "note": "Its charge is 0 at the core and +1 in the perfect crystal. Its record lists doubts.", "r²SCAN": 0.71, "HSE06": 0.62, "dielectric-dependent r²SCAN hybrid": 0.71}, {"member": "Frank partial of interstitial type", "note": "Its charge is 0 at the core and +1 in the perfect crystal.", "r²SCAN": 0.84, "HSE06": 0.71, "dielectric-dependent r²SCAN hybrid": 0.82}, {"member": "Frank partial of vacancy type", "note": "Its charge is 0 at the core and +1 in the perfect crystal.", "r²SCAN": 0.82, "HSE06": 0.72, "dielectric-dependent r²SCAN hybrid": 0.84}, {"member": "perfect 60° dislocation (glide set)", "note": "Its charge is 0 at the core and +1 in the perfect crystal. In r²SCAN the clean cell would itself take up charge at that Fermi level, so the neutral line isn't the true reference there.", "r²SCAN": 0.87, "HSE06": 0.73, "dielectric-dependent r²SCAN hybrid": 0.88}, {"member": "Lomer edge dislocation", "note": "Its charge is 0 at the core and +1 in the perfect crystal. Its record lists doubts.", "r²SCAN": 0.83, "HSE06": 0.73, "dielectric-dependent r²SCAN hybrid": 0.83}, {"member": "perfect screw dislocation (glide set)", "note": "Its charge is +1 at the core and +1 in the perfect crystal.", "r²SCAN": 0.82, "HSE06": 0.78, "dielectric-dependent r²SCAN hybrid": 0.81}], "agreement": {"margin": 0.03, "all methods": {"on_each_member's_sign": {"agree": 8, "disagree": 0}, "on_each_pair's_order": {"agree": 18, "disagree": 1, "too_close_to_tell": 9}}, "HSE06 against r²SCAN": {"on_each_member's_sign": {"agree": 8, "disagree": 0}, "on_each_pair's_order": {"agree": 18, "disagree": 1, "too_close_to_tell": 9}, "mean_difference": -0.0875, "mean_absolute_difference_as_percent_of_the_mean_size": 11.7, "mean_absolute_difference_in_changes_between_members_as_percent_of_their_mean_size": 29.3}, "dielectric-dependent r²SCAN hybrid against r²SCAN": {"on_each_member's_sign": {"agree": 8, "disagree": 0}, "on_each_pair's_order": {"agree": 21, "disagree": 0, "too_close_to_tell": 7}, "mean_difference": -0.0025, "mean_absolute_difference_as_percent_of_the_mean_size": 1.3, "mean_absolute_difference_in_changes_between_members_as_percent_of_their_mean_size": 9.6}}}]}